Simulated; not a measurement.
{"formula": "HfCo2B2", "space_group": "I4/mmm", "property": "Bader charges", "method": {"name": "r²SCAN, with Bader's analysis of the density", "program": "our DFT code", "known_error": "In our tests on over 100 crystals, our DFT code's and VASP's mean charges of an element differed by 0.01 e in the median, and by about 0.3 e at most, in perchlorates, where our DFT code's match a calculation with all the electrons."}, "notes": ["A Bader charge is not an oxidation state: in a salt it's usually smaller, and in an alloy it also counts how the atoms share the space.", "Our own script averages the atoms' charges, and gives any maximum of the density on a bond between two like atoms of a non-metal or metalloid to those atoms.", "Electrons between the atoms, as in an electride, count as an atom's unless the density has a maximum there.", "The values leave out spin–orbit coupling.", "The remaining notes are on the crystal's structure and ground state.", "r²SCAN puts the magnetic metals Cr, Fe and Co too low in energy beside many of their compounds, so one that has been made can seem unstable, most of all where that element is among its competing phases."], "values": {"mean_charges_e": {"Hf": 1.87, "Co": -0.26, "B": -0.67}, "mean_basin_volumes_Å3": {"Hf": 11.4, "Co": 10.4, "B": 8.9}}, "structure": {"cell": {"a": 3.437, "c": 8.464}, "sites": [["Hf", "2a", 0, 0, 0], ["Co", "4d", 0, 0.5, 0.25], ["B", "4e", 0, 0, 0.3836]], "relaxed_in": "r²SCAN", "starting_structure": "a calculated one from the Open Quantum Materials Database"}, "ground_state": {"method": "r²SCAN", "program": "our DFT code", "energy_above_hull_meV_per_atom": 14, "magnetic_order": "none"}, "run_times": {"this_property": ["Our DFT code, r²SCAN single point with Bader charges (5 atoms, 1,600 k-points): 14 s on 4 vCPUs (AMD EPYC)."]}}